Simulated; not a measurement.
{"formula": "MgCdSi2As4", "space_group": "I-4", "property": "point defect", "of": {"defect": "Mg on Cd's site"}, "method": {"name": "HSE06 supercell at one k-point, with the atoms held where r²SCAN left them after a search in PBEsol, and corrected for its size", "program": "VASP 6.6.1, with our DFT code for the band gap and the permittivities, and pydefect 0.10.1 for the correction"}, "notes": ["Charges from +2 to −2 were calculated, in a supercell of 48 atoms whose images lie 10.8 Å apart. There, at one mean-value k-point, away from Γ, VASP relaxed 15 defect structures with PBEsol, and then, with r²SCAN, the best at each charge that the defect held. A relaxation stops, often at its first step in the second functional, once it is predicted to gain under 4 meV more in the first or 8 meV in the second, and that gain is counted. One that runs out of steps may have up to 50 meV left. The size correction (after Kumagai and Oba) uses a static permittivity of 12.0 to 12.3 by axis.", "VASP then ran HSE06 on one of the defect's structures and on the perfect cell, with the atoms held. Those are the states that were stable in r²SCAN or might become so, and the hybrid hasn't tested any other charge. The valence-band top is the perfect cell's highest level, moved by r²SCAN's step from its k-point to the true top, and the gap of 1.9 eV is HSE06's by our DFT code.", "An electron that might trap itself beside it wasn't sought. Only the nearest neighbours are listed, so longer bonds may be left out.", "The remaining notes are on the crystal's structure and ground state.", "The gap in r²SCAN is typically 20 to 30% too narrow, by our tests."], "values": {"host_band_gap_eV": 1.88, "stable_charges": [0], "transition_levels": []}, "structure": {"cell": {"a": 5.913, "c": 10.823}, "sites": [["Mg", "2a", 0, 0, 0], ["Cd", "2c", 0, 0.5, 0.25], ["Si", "2b", 0, 0, 0.5], ["Si", "2d", 0, 0.5, 0.75], ["As", "8g", 0.2114, 0.2535, 0.6229]], "relaxed_in": "r²SCAN", "starting_structure": "a calculated one from the Open Quantum Materials Database"}, "ground_state": {"method": "r²SCAN", "program": "our DFT code", "energy_above_hull_meV_per_atom": 0, "magnetic_order": "none"}, "notes_on_the_results": {"notes": ["The defect is neutral at every Fermi level, with no level found in the gap. No positive state was found to be stable in the gap. No negative state was found to be stable in the gap.", "Counting from the valence-band top, the study from r²SCAN's energies, in the same gap, has no level in the gap.", "At a charge of 0, it has 4 As at 2.63 Å, where Cd had 4 As at 2.66 Å."], "on_the_method": {"known_error": "This sort of defect wasn't checked systematically, but donors' levels deeper than 0.1 eV were 0.3 eV from measured ones on average, and anion vacancies' 0.5 eV."}}, "run_times": {"this_property": ["Our DFT code, r²SCAN single point (8 atoms, 4×4×4 k-mesh): 8 s on 4 vCPUs (Intel Xeon 6975P-C).", "Our DFT code, HSE06 single point with band energies (8 atoms, 4×4×4 k-mesh, bands at 4 k-points): 51 s on 16 vCPUs (Intel Xeon).", "Our DFT code, r²SCAN single point with band energies (8 atoms, 5×5×5 k-mesh, bands at 4 k-points): 10 s on 4 vCPUs (Intel Xeon Platinum 8259CL).", "Our DFT code, r²SCAN DFPT Γ-point phonons, permittivity and Born charges with their ground state (8 atoms, 75 k-points, 7×7×7 k-mesh for the density and further k-points of its own for the field's response): 2.8 min on 4 vCPUs (Intel Xeon 6975P-C).", "pydefect, finite-size charge corrections, 12 runs: 2 to 3 s each on 4 vCPUs, summing to 25 s.", "Its runs, timed or not, include those on the perfect crystal, and the semilocal search for the defect's structures."]}}